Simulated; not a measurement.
{"material": "ErGa₃ on 4H-SiC(0001)", "family": "contacts to silicon carbide", "design": {"semiconductor": "4H-SiC", "face": "(0001)", "contact": "ErGa3"}, "name": "ErGa₃ on 4H-SiC(0001)", "semiconductor": "4H-SiC", "semiconductor_face": "(0001)", "contact": "ErGa3", "contact_structure": "relaxed from COD 1525486", "contact_space_group": "Pm-3m", "spin": "none, so any magnetic order is left out", "terminating_element": null, "segregated_element": null, "method": "Periodic cells of alternating semiconductor and contact, each with two interfaces and its own orientation of the contact, which takes the strain. The learned potential PET-MAD chose each cell's endings and arrangement. Our DFT code then relaxed all but the semiconductor's middle in r²SCAN (PAW, 480 eV). A barrier joins r²SCAN's Fermi level to the bulk's HSE06 band edges through the electrostatic potential in that middle, with spin–orbit coupling in the valence edge. It is the named face's, and the interface energy is the mean of that face's and the opposite one's. The interface energy is against the bulk semiconductor and the strained contact, whose strain energy is the learned potential's, at the chemical potentials given, which are in the middle of any range that is left free, and against the pure element for any added atoms. That with no reservoir has each cell at the potentials that favour it least, of those that the two crystals allow. A relaxation has settled once its forces are under 0.12 eV/Å and the next step promises under 0.03 eV, or once they are under 0.35 eV/Å and two steps have gained under 0.03 eV.", "check_against_measurements": {"summary": "This method failed its comparison with measurements on such contacts. Against 8 published barriers of cleanly laid or reacted contacts on bare 6H-SiC, it was 0.39 eV off (root mean square), and 0.18 eV too high on average. Seven more, on oxygen-covered 3C-SiC, were 0.71 eV too low. Over all 15, the difference between two contacts was 0.51 eV off, which is worse than the 0.41 eV of predicting none, and had the right sign in only 12 of 23 pairs that differ by 0.2 eV or more. Most compounds, and interface energies, are unchecked. The calculated gaps are 0.11 to 0.14 eV under the measured ones in Hara's thesis (Kyoto University). So these values are this method's, and aren't known to be a real contact's.", "properties": {}}, "known_limit": "Where our DFT code holds a lanthanide's 4f shell in the core, it uses pslibrary's PAW files with an added f projector. That projector was set by agreement with VASP, so a repeat in VASP isn't wholly independent.", "notes": ["with one cell, the barrier is that of the arrangement found, and another search could give a different one", "on this polar face the barrier is rough, as the potential's slope in the semiconductor's middle is followed in a straight line to the face", "the 4f electrons of Er are held in the core, as for a trivalent atom", "every interface is clean and at 0 K; the search lets the outer 3 to 4 Å of each crystal mix, which for a reactive metal can take up most or all of the contact, as that may be only 11 Å thick", "the search is short and can miss the lowest arrangement, and the barriers have no image lowering or band bending", "the k-mesh is shifted to leave out the zone's centre, so states at a band's very edge aren't sampled; a negative barrier means that the Fermi level lies in the band, and its size is rough", "VASP supplied the band edges' small steps from the k-mesh to the true extrema, and the spin–orbit shift", "the learned potential was given Y in place of Er", "the search could add or remove outer atoms, so the element that meets the contact needn't be the one that usually ends this face"], "electron_barrier_eV": 1.31, "hole_barrier_eV": 1.82, "hse06_band_gap_eV": 3.14, "interface_energy_J_per_m2": 1.66, "interface_energy_with_no_reservoir_J_per_m2": 2.36, "values_are": "means over the cells", "cells_without_a_result": 0, "barrier_standard_error_eV": 0.27, "barrier_standard_error_is": "from the 0.27 eV by which such a contact's cells usually scatter", "chemical_potentials_against_the_elements_eV": {"Si": -0.36, "C": -0.36, "Er": -1.09, "Ga": -0.36}, "cells": [{"contact_face": "(111)", "contact_strains_percent": [3.5, 3.5], "area_angstrom2": 32.8, "formula": "C36Er7Ga15Si38", "electron_barrier_eV": 1.31, "hole_barrier_eV": 1.82, "interface_energy_J_per_m2": 1.66, "rough_electron_barrier_at_the_opposite_face_eV": 2.37, "k_mesh": [6, 6, 1], "largest_force_eV_per_angstrom": 0.086, "relaxation_settled": true, "thickest_mixed_layer_angstrom": 0.0, "contact_atoms": 22, "contact_atoms_over_3.6_angstrom_from_the_semiconductors": 12, "structure_from_the_learned_potential": {"lattice_angstrom": [[6.152, 0.0, 0.0], [-3.076, 5.327, 0.0], [1.536, 1.376, 37.629]], "species": ["Ga", "Ga", "Ga", "Er", "Er", "Ga", "Si", "Si", "C", "C", "C", "C", "Si", "Si", "Si", "Si", "C", "C", "C", "C", "Si", "Si", "Si", "Si", "C", "C", "C", "C", "Si", "Si", "Si", "Si", "C", "C", "C", "C", "Si", "Si", "Si", "Si", "C", "C", "C", "C", "Si", "Si", "Si", "Si", "C", "C", "C", "C", "Si", "Si", "Si", "Si", "C", "C", "C", "C", "Si", "Si", "Si", "Si", "C", "C", "C", "C", "Si", "Si", "Si", "Si", "C", "C", "C", "C", "Si", "Si", "Si", "Si", "Ga", "Ga", "Er", "Er", "Er", "Ga", "Ga", "Ga", "Ga", "Ga", "Ga", "Er", "Ga", "Ga", "Ga", "Er"], "cartesian_positions_angstrom": [[3.165, 3.501, -15.179], [0.022, 3.627, -15.068], [4.562, 0.777, -15.034], [1.479, 0.915, -14.595], [-1.511, 2.638, -12.736], [0.228, 5.186, -12.385], [2.868, 5.101, -12.303], [1.621, 2.946, -12.301], [1.537, 2.67, -10.396], [3.066, 5.319, -10.398], [-1.54, 2.661, -10.361], [-0.006, 5.326, -10.356], [-0.021, 1.784, -9.801], [3.092, 1.78, -9.793], [-1.537, 4.418, -9.794], [1.524, 4.444, -9.752], [0.006, 1.769, -7.884], [3.069, 1.774, -7.876], [-1.543, 4.443, -7.876], [1.538, 4.437, -7.863], [4.612, 0.891, -7.254], [-0.006, 3.547, -7.254], [1.538, 0.885, -7.25], [3.078, 3.548, -7.249], [-0.001, 3.55, -5.35], [1.538, 0.887, -5.345], [3.076, 3.551, -5.346], [4.614, 0.888, -5.35], [1.537, 4.439, -4.732], [3.076, 1.775, -4.73], [-1.538, 4.439, -4.73], [-0.0, 1.775, -4.73], [1.538, 4.44, -2.836], [3.076, 1.776, -2.836], [-1.538, 4.44, -2.836], [0.0, 1.776, -2.836], [0.0, 0.0, -2.205], [-1.538, 2.664, -2.205], [3.076, 0.0, -2.205], [1.538, 2.664, -2.205], [0.0, 0.0, -0.312], [-1.538, 2.664, -0.312], [3.076, 0.0, -0.312], [1.538, 2.664, -0.312], [1.538, 4.44, 0.312], [3.076, 1.776, 0.312], [-1.538, 4.44, 0.312], [0.0, 1.776, 0.312], [1.538, 4.44, 2.199], [3.076, 1.776, 2.199], [-1.538, 4.44, 2.199], [0.0, 1.776, 2.199], [0.0, 3.552, 2.83], [1.538, 0.888, 2.83], [3.076, 3.552, 2.83], [4.614, 0.888, 2.83], [0.001, 3.553, 4.739], [1.538, 0.888, 4.725], [3.077, 3.553, 4.729], [4.615, 0.888, 4.725], [1.543, 4.445, 5.351], [3.077, 1.774, 5.342], [-1.542, 4.445, 5.351], [0.001, 1.769, 5.346], [3.076, 1.773, 7.235], [0.001, 1.766, 7.245], [-1.544, 4.45, 7.252], [1.546, 4.45, 7.252], [-1.534, 2.67, 7.84], [1.536, 2.67, 7.841], [0.001, 5.322, 7.869], [-3.075, 5.328, 7.915], [-1.53, 2.68, 9.722], [1.524, 2.679, 9.724], [0.001, 5.314, 9.774], [3.076, 5.319, 9.906], [3.074, 1.777, 10.294], [-0.005, 1.812, 10.412], [1.499, 4.415, 10.491], [-1.497, 4.415, 10.49], [4.278, 2.192, 12.531], [1.891, 2.2, 12.536], [0.009, 0.017, 12.925], [0.006, 4.132, 13.482], [3.083, 2.254, 15.332], [0.01, 1.981, 15.581], [-1.752, 5.037, 15.648], [1.769, 5.034, 15.64], [3.084, 3.901, 17.854], [4.522, 1.406, 17.827], [1.658, 1.411, 17.84], [0.01, 4.009, 17.823], [3.076, 0.599, 20.248], [1.578, 3.128, 20.287], [-1.604, 3.107, 20.275], [0.0, 0.486, 20.155]]}, "structure_relaxed_in_r2scan": {"lattice_angstrom": [[6.152, 0.0, 0.0], [-3.076, 5.327, 0.0], [1.517, 1.387, 37.292]], "species": ["Ga", "Ga", "Ga", "Er", "Er", "Ga", "Si", "Si", "C", "C", "C", "C", "Si", "Si", "Si", "Si", "C", "C", "C", "C", "Si", "Si", "Si", "Si", "C", "C", "C", "C", "Si", "Si", "Si", "Si", "C", "C", "C", "C", "Si", "Si", "Si", "Si", "C", "C", "C", "C", "Si", "Si", "Si", "Si", "C", "C", "C", "C", "Si", "Si", "Si", "Si", "C", "C", "C", "C", "Si", "Si", "Si", "Si", "C", "C", "C", "C", "Si", "Si", "Si", "Si", "C", "C", "C", "C", "Si", "Si", "Si", "Si", "Ga", "Ga", "Er", "Er", "Er", "Ga", "Ga", "Ga", "Ga", "Ga", "Ga", "Er", "Ga", "Ga", "Ga", "Er"], "cartesian_positions_angstrom": [[3.263, 3.436, -15.088], [0.052, 3.604, -14.865], [4.594, 0.814, -14.864], [1.513, 0.899, -14.565], [-1.504, 2.64, -12.634], [0.249, 5.182, -12.395], [2.902, 5.093, -12.309], [1.647, 2.928, -12.308], [1.53, 2.676, -10.404], [3.057, 5.324, -10.404], [-1.546, 2.666, -10.339], [-0.006, 5.328, -10.366], [-0.022, 1.786, -9.792], [3.084, 1.782, -9.786], [-1.542, 4.425, -9.786], [1.522, 4.446, -9.75], [0.004, 1.771, -7.885], [3.062, 1.776, -7.878], [-1.546, 4.449, -7.878], [1.534, 4.44, -7.866], [4.608, 0.894, -7.255], [-0.01, 3.55, -7.255], [1.534, 0.888, -7.246], [3.075, 3.55, -7.25], [-0.004, 3.551, -5.353], [1.535, 0.888, -5.346], [3.074, 3.552, -5.349], [4.611, 0.89, -5.353], [1.535, 4.44, -4.732], [3.073, 1.776, -4.729], [-1.54, 4.44, -4.729], [-0.002, 1.776, -4.73], [1.538, 4.44, -2.836], [3.076, 1.776, -2.836], [-1.538, 4.44, -2.836], [0.0, 1.776, -2.836], [0.0, 0.0, -2.205], [-1.538, 2.664, -2.205], [3.076, 0.0, -2.205], [1.538, 2.664, -2.205], [0.0, 0.0, -0.312], [-1.538, 2.664, -0.312], [3.076, 0.0, -0.312], [1.538, 2.664, -0.312], [1.538, 4.44, 0.312], [3.076, 1.776, 0.312], [-1.538, 4.44, 0.312], [0.0, 1.776, 0.312], [1.538, 4.44, 2.199], [3.076, 1.776, 2.199], [-1.538, 4.44, 2.199], [0.0, 1.776, 2.199], [0.0, 3.552, 2.83], [1.538, 0.888, 2.83], [3.076, 3.552, 2.83], [4.614, 0.888, 2.83], [0.001, 3.555, 4.743], [1.539, 0.892, 4.728], [3.076, 3.557, 4.73], [4.614, 0.892, 4.728], [1.543, 4.448, 5.355], [3.076, 1.781, 5.347], [-1.542, 4.448, 5.354], [0.001, 1.773, 5.354], [3.077, 1.788, 7.239], [0.002, 1.771, 7.255], [-1.542, 4.455, 7.254], [1.545, 4.455, 7.255], [-1.532, 2.678, 7.858], [1.534, 2.678, 7.86], [0.002, 5.338, 7.873], [-3.074, 5.33, 7.921], [-1.523, 2.69, 9.742], [1.525, 2.69, 9.744], [0.002, 5.353, 9.759], [3.078, 5.323, 9.912], [3.077, 1.802, 10.346], [0.001, 1.814, 10.421], [1.481, 4.438, 10.497], [-1.475, 4.436, 10.492], [4.277, 2.035, 12.618], [1.885, 2.043, 12.635], [0.008, -0.086, 12.862], [0.009, 4.14, 13.334], [3.086, 2.229, 15.327], [0.01, 1.99, 15.452], [-1.728, 5.001, 15.553], [1.746, 5.007, 15.536], [3.083, 3.968, 17.743], [4.596, 1.355, 17.72], [1.606, 1.369, 17.743], [0.015, 3.988, 17.714], [3.084, 0.603, 20.057], [1.567, 3.131, 20.128], [-1.672, 3.067, 20.056], [-0.001, 0.496, 20.069]]}}], "notes_on_the_results": {"notes": ["the search could add or remove atoms at the chemical potentials given, as if from a reservoir, and the interface energy includes what that gained; had the two crystals been their only source, with pure elements left over, the same cells would give 2.36 J/m², or less if those elements reacted in turn"]}, "run_times": ["structure search with the learned potential PET-MAD (96 atoms): 385 s on 16 vCPUs (AMD EPYC).", "r²SCAN relaxation in our DFT code (96 atoms): 161 s on 16 vCPUs (Intel Xeon).", "r²SCAN single point in our DFT code (96 atoms): 234 s on 16 vCPUs (AMD EPYC)."]}